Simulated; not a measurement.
{"formula": "ScCr4Al8", "space_group": "I4/mmm", "property": "magnetic ordering temperature, exchange couplings and magnons", "method": {"name": "r²SCAN linear response, with a classical Monte Carlo", "program": "The DFT code and UppASD 6.0.2"}, "notes": ["The spins are turned slightly, with all the electrons free to relax, and the energy is mapped on E = −Σ J e·e over pairs of unit vectors, so a positive J favours parallel spins.", "The Curie–Weiss temperature is much rougher than an ordering temperature, and can have the wrong sign where couplings compete.", "A coupling's neighbours are the number of such pairs that an atom of its first site has, on average.", "The remaining notes are on the crystal's structure and ground state.", "r²SCAN puts the magnetic metals Cr, Fe and Co too low in energy beside many of their compounds, so one that has been made can seem unstable, most of all where that element is among its competing phases.", "r²SCAN can give a metal moments that are too large, or that the real one lacks, and can choose the wrong order."], "caution": "Some of these results are doubtful; see the notes after them.", "values": {"neel_temperature_K": 1600, "mean_field_temperature_K": 2500, "curie_weiss_temperature_K": -1340, "model_keeps_the_order": true, "magnon_bandwidth_meV": 573, "fastest_magnon_speed_km_per_s": 130, "slowest_magnon_speed_km_per_s": 100, "mean_spins_with_what_they_induce_μB": {"Cr": 2.83}, "chief_couplings": [{"pair": "Cr–Cr", "distance_Å": 2.58, "neighbours": 2, "spins": "opposed", "J_meV": -206.9}, {"pair": "Cr–Cr", "distance_Å": 4.46, "neighbours": 4, "spins": "parallel", "J_meV": 34.7}, {"pair": "Cr–Cr", "distance_Å": 5.15, "neighbours": 8, "spins": "opposed", "J_meV": -6.0}, {"pair": "Cr–Cr", "distance_Å": 5.15, "neighbours": 2, "spins": "parallel", "J_meV": -4.1}, {"pair": "Cr–Cr", "distance_Å": 6.31, "neighbours": 2, "spins": "parallel", "J_meV": 16.6}, {"pair": "Cr–Cr", "distance_Å": 6.31, "neighbours": 2, "spins": "parallel", "J_meV": -10.3}, {"pair": "Cr–Cr", "distance_Å": 6.81, "neighbours": 4, "spins": "opposed", "J_meV": -12.3}, {"pair": "Cr–Cr", "distance_Å": 6.81, "neighbours": 12, "spins": "33% opposed", "J_meV": -0.6}, {"pair": "Cr–Cr", "distance_Å": 8.14, "neighbours": 4, "spins": "parallel", "J_meV": 6.0}, {"pair": "Cr–Cr", "distance_Å": 8.14, "neighbours": 4, "spins": "parallel", "J_meV": 0.3}]}, "structure": {"cell": {"a": 8.918, "c": 5.155}, "sites": [["Sc", "2a", 0, 0, 0], ["Cr", "8f", 0.25, 0.25, 0.25], ["Al", "8i", 0.3458, 0, 0], ["Al", "8j", 0.2773, 0.5, 0]], "relaxed_in": "r²SCAN", "starting_structure": "a guess, made by putting other elements into another crystal's structure, and relaxing or resizing it with learned potentials"}, "ground_state": {"method": "r²SCAN", "program": "dft", "energy_above_hull_meV_per_atom": 39, "magnetic_order": "antiferromagnetic"}, "notes_on_the_results": {"notes": ["In this calculation it is a metal.", "All of one atom's couplings add up to: Cr +646 meV. In such a sum each counts as positive where it favours this order. The model fades them out between 12 and 24 Å, and each sum is of the faded ones, though the chief couplings are given whole. In the model, parallel spins lie 496 meV per spin above this order, with the structure held.", "In the model this order is stable against every small turn, so no spiral, canting or other order lies lower.", "The magnons are from linear spin-wave theory without anisotropy. The higher magnons would be broadened by the electrons' spin flips.", "The response is on a k-mesh of 250 points, with a smearing of 0.1 eV.", "A metal's distant couplings converge slowly. In our test on 142 metals of up to 16 atoms, by the force theorem, a k-mesh 1.5 times as fine, with the couplings faded out by 36 Å, changed the mean-field temperature by a median 1%. It changed those stiffnesses and magnon speeds that we would give as values by a median 3%, and one in ten by over 14%, and it reversed the order's stability against small turns in 9 of the metals."]}, "run_times": {"this_property": ["r²SCAN single point (26 atoms, 54 k-points, spin-polarised, light settings): 22 s on 4 vCPUs (AMD EPYC).", "r²SCAN single point with exchange couplings (26 atoms, 250 k-points, spin-polarised): 15 min on 16 vCPUs (Intel Xeon).", "UppASD, classical Heisenberg Monte Carlo temperature scan with the model's ground state and spin waves (8 spins and 4,424 couplings per cell, supercells of some thousands of spins): 3.8 min on 4 vCPUs (AMD EPYC).", "Together these used 4.2 vCPU-hours."]}}